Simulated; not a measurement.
{"formula": "CuNb3O8", "space_group": "P2_1/c", "property": "a calculation that gave no result", "of": "a U for most anions' p and metals' d shells, and the gap", "method": {"name": "ACBN0, starting from the crystal as relaxed in r²SCAN", "program": "Octopus 16.4", "in_general": "ACBN0 gives most anions' p shells and most metals' filled or filling d shells a U, from their Hartree–Fock energy, self-consistently in PBEsol without spin–orbit coupling. Its orbitals aren't orthogonalised, which can change gaps by 1 eV. A magnet starts from its ground state's order, and its orbitals' states aren't searched. On 67 crystals, four magnetic, our tests missed measured gaps by 0.5 eV on average, and by up to 2.4. Our own scripts read the gaps from them."}, "notes": ["Its times may leave out other runs that it had begun."], "structure": {"cell": {"a": 7.523, "b": 5.047, "c": 15.314, "beta": 107.35}, "sites": [["Cu", "4e", 0.2409, 0.244, 0.0801], ["Nb", "4e", 0.0164, 0.7448, 0.1645], ["Nb", "4e", 0.2478, 0.7494, 0.4242], ["Nb", "4e", 0.4911, 0.2378, 0.3324], ["O", "4e", 0.0032, 0.0692, 0.0987], ["O", "4e", 0.0849, 0.581, 0.7844], ["O", "4e", 0.1475, 0.0734, 0.4527], ["O", "4e", 0.2349, 0.6025, 0.1549], ["O", "4e", 0.2782, 0.0781, 0.8452], ["O", "4e", 0.3507, 0.6028, 0.5387], ["O", "4e", 0.416, 0.0724, 0.2182], ["O", "4e", 0.4585, 0.5737, 0.8995]], "relaxed_in": "r²SCAN", "starting_structure": "a calculated one from the Materials Project"}, "notes_on_the_results": {"notes": ["The calculation was stopped at our limit on time or memory, which doesn't show that ACBN0 fails here."]}, "run_times": {"this_calculation": ["Octopus, PBEsol ACBN0 self-consistent DFT+U ground state, unfinished (48 atoms, 16 k-points, 30×44×88 real-space grid): 5.8 h on 32 vCPUs (Intel Xeon)."]}}